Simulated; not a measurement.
{"formula": "NiAl2Si", "space_group": "P-3m1", "property": "Bader charges", "method": {"name": "r²SCAN, with Bader's analysis of the density", "program": "our DFT code", "known_error": "In our tests on over 100 crystals, our DFT code's and VASP's mean charges of an element differed by 0.01 e in the median, and by about 0.3 e at most, in perchlorates, where our DFT code's match a calculation with all the electrons."}, "notes": ["A Bader charge is not an oxidation state: in a salt it's usually smaller, and in an alloy it also counts how the atoms share the space.", "Our own script averages the atoms' charges, and gives any maximum of the density on a bond between two like atoms of a non-metal or metalloid to those atoms.", "Electrons between the atoms, as in an electride, count as an atom's unless the density has a maximum there."], "values": {"mean_charges_e": {"Ni": -2.31, "Al": 1.79, "Si": -1.26}, "mean_basin_volumes_Å3": {"Ni": 21.4, "Al": 7.7, "Si": 23.6}}, "structure": {"cell": {"a": 3.929, "c": 4.517}, "sites": [["Ni", "1a", 0, 0, 0], ["Al", "2d", "1/3", "2/3", 0.1986], ["Si", "1b", 0, 0, 0.5]], "relaxed_in": "r²SCAN", "starting_structure": "a calculated one from the Alexandria database"}, "ground_state": {"method": "r²SCAN", "program": "our DFT code", "energy_above_hull_meV_per_atom": 92, "magnetic_order": "none"}, "run_times": {"this_property": ["Our DFT code, r²SCAN single point with Bader charges (4 atoms, 3,888 k-points): 22 s on 4 vCPUs (Intel Xeon)."]}}